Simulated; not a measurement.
{"formula": "YHf2P3", "space_group": "Immm", "property": "optical response and colour of a metal", "method": {"name": "r²SCAN", "program": "dft", "known_error": "In our tests on 21 metals, its reflectance near 633 nm missed the measured one by 4 percentage points in the median, but by 19 to 28 in copper, TiN and AuAl₂, and in an earlier test by 38 in VN."}, "notes": ["The spectrum is that of independent particles, without local fields or spin–orbit coupling. The free electrons' damping isn't calculated, but taken as 0.1 eV. The transitions between bands are smeared by 0.1 eV, and their lifetimes, which would smooth peaks and dips, are left out.", "A reflectance is a flat surface's at normal incidence, and the colour is that of its mirror reflection in daylight. They and ε are means over polarisations. The film is free-standing and has that mean ε, and the sunlight is AM1.5G. The sphere is far smaller than the wavelength, and a value for a range is a mean over photon energy. The dip is the lowest clear local minimum from 390 to 750 nm, and its place is only rough.", "The lowest plasmon is taken as the first energy at which ε₁ rises through zero with an ε₂ under 2, or under 5 if that zero is sharp. The strongest peak of energy loss can lie far higher. Over 8 eV ε₁ often grazes zero, so the plasmon can be many eV wide, and another zero could have counted. Its energy hasn't been tested against measurement."], "values": {"unscreened_plasma_energy_of_free_electrons_eV": 5.52, "least_unscreened_plasma_energy_over_polarisations_eV": 4.98, "polarisation_of_plasmon_and_onset": "along b", "lowest_plasmon_eV": 18.6, "interband_onset_eV": null, "reflectance_percent": {"450 nm": 34, "550 nm": 31, "633 nm": 30, "650 nm": 30}, "permittivity_at_633_nm": {"ε1": 2.3, "ε2": 6.3}, "dip_in_reflectance": {"wavelength_nm": 610, "reflectance_percent": 29}, "interband_ε2": {"0.5 eV": 28, "0.75 eV": 30, "1 eV": 11, "1.25 eV": 6.4, "1.5 eV": 5.6, "2 eV": 6.0, "3 eV": 9.6, "5 eV": 9.5}, "colour_CIELAB": {"L*": 62, "a*": 0, "b*": -5, "C*": 5}, "sunlight_absorbed_by_an_opaque_piece_percent": 47, "daylight_through_a_10_nm_film_percent": 49, "width_of_hyperbolic_range_eV": 0.0, "absorption_of_a_small_sphere_in_water_um2_per_um3": {"400 to 700 nm": 16, "700 to 1350 nm": 13}, "mean_interband_ε2_from_800_to_2500_nm": 15}, "structure": {"cell": {"a": 3.783, "b": 5.367, "c": 11.371}, "sites": [["Y", "2a", 0, 0, 0], ["Hf", "4i", 0, 0, 0.3386], ["P", "2d", 0.5, 0, 0.5], ["P", "4j", 0.5, 0, 0.1769]], "relaxed_in": "r²SCAN", "starting_structure": "a calculated one from the Alexandria database"}, "ground_state": {"method": "r²SCAN", "program": "dft", "energy_above_hull_meV_per_atom": 60, "magnetic_order": "none"}, "notes_on_the_results": {"notes": ["The free electrons' plasma energy is 5.52 eV (5.7 along a, 5.9 along b and 5.0 along c). The plasmon is given for light polarised along b, where the crystal conducts best. That polarisation's ε₁ first rises through zero at 1.68 eV, but with an ε₂ of 6.1 that is too damped to count as a plasmon. The lowest zero that is sharp, or has little loss, is the plasmon at 18.60 eV.", "Up to 8 eV, the mean ε₂ of the transitions between bands has a local peak of 12 at 3.5 eV. For light polarised along b, the ε₂ of the transitions between bands is already over 1 at 0.3 eV, the lowest energy that is looked at, so no onset is given. A clear window, in which it stays under 1 just above the plasmon, is looked for only where the plasmon lies under 5 eV.", "At 633 nm, depending on the polarisation, it reflects 28% along a, 29% along b and 32% along c, a contrast of 4 points.", "Between 0.5 and 5 eV, a small sphere of it in water absorbs with its most prominent peak at 1.62 eV, where its cross-section for each volume is 26 μm² per μm³ and ε is −2.5 + 5.8i for the polarisation that absorbs most. By 5 eV that cross-section has risen further, to 47. The sphere's plasmon needs ε₁ near −3.5 and a small ε₂.", "From 5.89 eV to 6.33 eV, ε₁ is negative for one polarisation and positive for another, and that is the widest of several such stretches. But to count as hyperbolic it has to be larger in size than ε₂ in both, and no such range is 0.05 eV wide. Within that stretch it comes nearest at 6.09 eV, where ε is 0.65 + 9.0i along a, −0.65 + 8.9i along b and −0.11 + 8.6i along c."]}, "run_times": {"this_property": ["r²SCAN single point with independent-particle optics (6 atoms, 540 k-points, 270-point k-mesh for the optics, 90 bands, k·p interpolation between the k-points): 75 s on 4 vCPUs (Intel Xeon)."]}}